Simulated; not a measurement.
{"formula": "RbNdMo2O8", "space_group": "Pbcn", "property": "point defect", "of": {"defect": "Mo on Nd's site"}, "method": {"name": "r²SCAN supercell at one k-point, searched from several starting structures in PBEsol, relaxed in VASP, given its energies by single points in our DFT code, corrected for its size, and set against HSE06's band edges", "program": "VASP 6.6.1 for the supercells' structures, with our DFT code for their energies, our DFT code for the band edges and the permittivity, and pydefect 0.10.1 for the correction", "known_error": "This sort of defect wasn't checked systematically, but donors' levels deeper than 0.1 eV were 0.4 eV from measured ones on average, and anion vacancies' 0.6 eV; formation energies were 0.5 eV off for Schottky and Frenkel pairs, nearly all in halides, and a like calculation of neutral oxygen vacancies was 0.8 eV off. All those tests but the oxygen vacancies' had VASP's energies for the supercells, and not our DFT code's. The cells weren't relaxed again in our DFT code, which would usually change the energies only slightly. A capture's relaxation and emission peak are more sensitive to that."}, "notes": ["Aligned by the mean electrostatic potential, HSE06's valence-band top lies 0.70 eV below r²SCAN's, and its conduction-band bottom 0.36 eV above r²SCAN's, whose gap is 4.07 eV with the supercell's settings. The 4f electrons of Nd are held in the core, so any band edge, level or trapping that they would bring is left out. Unless it is said below, a deep level stays put while those edges move, so its depth changes by that edge's shift.", "Where Mo has a partly filled d or f shell, its levels are less sure, since r²SCAN misplaces such a shell.", "The remaining notes are on the crystal's structure and ground state.", "Nd is calculated as trivalent, with its 4f electrons held in the core, so their moment and levels are left out. Its PAW file is pslibrary's, regenerated with an added f projector that was set by agreement with VASP.", "The gap in r²SCAN is usually too narrow, but the 4f levels that are left out, above all Pr's and Tb's, can really lie inside a wide gap, and make the real one narrower still."], "caution": "Some of these results are doubtful; see the notes after them.", "values": {"host_band_gap_eV": 5.13, "stable_charges": [3, 2, 1, 0, -1], "transition_levels": [{"charges": "+3/+2", "above_valence_band_eV": 1.34, "below_conduction_band_eV": 3.79}, {"charges": "+2/+1", "above_valence_band_eV": 2.11, "below_conduction_band_eV": 3.02}, {"charges": "+1/0", "above_valence_band_eV": 3.04, "below_conduction_band_eV": 2.09}, {"charges": "0/-1", "above_valence_band_eV": 4.87, "below_conduction_band_eV": 0.26}], "formation_energy_with_fermi_level_at_valence_band_top_eV": {"+3": -5.24, "+2": -3.9, "+1": -1.78, "0": 1.26, "-1": 6.13}, "formation_energy_with_fermi_level_in_mid_gap_eV": 0.78, "growth_for_these_energies": {"favours_the_defect": "most", "chemical_potentials_from_elements_at_0_K_eV": {"Mo": -1.68, "Nd": -6.99}, "in_equilibrium_with": ["solid MoO₂ from the Materials Project", "solid RbMo₂O₆ from our own calculations"]}, "opposite_growth": {"chemical_potentials_from_elements_at_0_K_eV": {"Mo": -6.1, "Nd": -7.71}, "in_equilibrium_with": ["O₂ gas at 1000 K and 1 bar", "solid Rb₂MoO₄ from the Materials Project", "solid Nd₂MoO₆ from the Materials Project"], "adds_to_formation_energy_eV": 3.7}, "unpaired_electrons_outside_4f_shells": {"+3": 0, "+2": 1, "+1": 2, "0": 3, "-1": 2}, "capture_of_a_carrier": {"charge_before": 2, "captures": "electron", "zero_phonon_line_eV": 3.02, "relaxation_energy_eV": 1.0, "mean_phonon_energy_meV": 69, "huang_rhys_factor": null, "classical_barrier_to_nonradiative_capture_eV": 1.02, "emission_peak_if_radiative_eV": 2.02, "emission_width_at_300_K_eV": 0.66}}, "structure": {"cell": {"a": 5.184, "b": 19.056, "c": 8.261}, "sites": [["Rb", "4c", 0, 0.2299, 0.25], ["Nd", "4c", 0, 0.9933, 0.25], ["Mo", "8d", 0.0197, 0.3995, 0.5158], ["O", "8d", 0.1034, 0.3156, 0.9748], ["O", "8d", 0.2348, 0.4091, 0.683], ["O", "8d", 0.2205, 0.4015, 0.3431], ["O", "8d", 0.2452, 0.4629, 0.0011]], "relaxed_in": "r²SCAN", "starting_structure": "a measured one from the Crystallography Open Database"}, "ground_state": {"method": "r²SCAN", "program": "our DFT code", "energy_above_hull_meV_per_atom": 0, "magnetic_order_without_4f_moments": "none"}, "notes_on_the_results": {"notes": ["Charges from +3 to −1 were calculated, in a supercell of 96 atoms whose images lie 9.8 Å apart. There, at one mean-value k-point, away from Γ, VASP relaxed 23 defect structures with PBEsol, and then, with r²SCAN, the best at each charge that the defect held. A relaxation stops, often at its first step in the second functional, once it is predicted to gain under 4 meV more in the first or 8 meV in the second, and that gain is counted. One that runs out of steps may have up to 50 meV left. The size correction (after Kumagai and Oba) uses a static permittivity taken as 6.3 to 10.4 by axis. In our DFT code's perturbation theory with r²SCAN a polar vibration is too near zero in frequency to fix the permittivity, and that vibration is taken as real and very soft.", "The formation energies and levels are from single points in our DFT code with r²SCAN, at the same k-point, on the structures that VASP relaxed: the perfect cell's and the defect's at charges of +3, +2, +1, 0 and −1. The elements' energies are our DFT code's too, as the chemical potentials are. The structures, the spins, the orbitals that decide which states count and the relaxation that follows a capture are VASP's. So are r²SCAN's own gap and band edges above, and the energy by which the perfect crystal traps a carrier, which therefore compares only roughly with the energies here. Our DFT code holds the 4f electrons of Nd in the core too, with an f projector that was set by agreement with VASP.", "At a charge of +3, it has 6 O at 1.79 to 2.15 Å, where Nd had 8 O at 2.38 to 2.60 Å (of which 2 O are now 3.32 Å away), and lies 0.6 Å off the site, and 2 O atoms have moved 0.9 to 1.1 Å towards the defect's site. At a charge of +2, with one unpaired electron and 77% of the atoms' spin on one Mo, it has 6 O at 1.80 to 2.13 Å, where Nd had 8 O at 2.38 to 2.60 Å (of which 2 O are now 3.31 Å away), and lies 0.6 Å off the site, and 2 O atoms have moved 0.9 to 1.0 Å towards the defect's site. At a charge of +1, with two unpaired electrons and 82% of the atoms' spin on one Mo, it has 6 O at 1.93 to 2.10 Å, where Nd had 8 O at 2.38 to 2.60 Å (of which 2 O are now 3.37 Å away), and lies 0.6 Å off the site, and 2 O atoms have moved 0.8 to 0.9 Å towards the defect's site. At a charge of 0, with three unpaired electrons and 81% of the atoms' spin on one Mo, it has 6 O at 2.02 to 2.15 Å, where Nd had 8 O at 2.38 to 2.60 Å (of which 2 O are now 3.38 to 3.45 Å away), and lies 0.6 Å off the site, and 2 O atoms have moved 0.7 to 0.9 Å towards the defect's site. At a charge of −1, with two unpaired electrons and 76% of the atoms' spin on one Mo, it has 6 O at 2.05 to 2.18 Å, where Nd had 8 O at 2.38 to 2.60 Å (of which 2 O are now 3.30 to 3.48 Å away), and lies 0.6 Å off the site, and one O atom has moved 0.8 Å towards the defect's site.", "At a charge of +2 the defect can capture an electron from the conduction-band bottom, which frees 3.02 eV. The atoms then move, and give 1.00 eV to phonons, so the emission peaks at 2.02 eV. Of that relaxation, 0.34 eV is the correction for the cell's size, mostly for the ions' polarisation beyond it. The motion and its forces are only those within the cell. By the forces that set off that motion, the phonons' mean energy is 69 meV, and so the Huang–Rhys factor is 14. That makes the band 0.62 eV wide at half its height in the cold, and 0.66 eV at 300 K. The two states' parabolas cross 1.0 eV up, which is the classical barrier to capture without light. Any error in HSE06's gap passes into these energies. Stiff modes rule the phonons' mean energy, and far softer ones may rule the atoms' motion, so that Huang–Rhys factor can't be trusted. This isn't the light of a transition within Mo's own d or f shells, which wasn't calculated. The electron is taken from its band's edge, though by this method it first traps itself in this crystal, by 0.72 eV, which would lower the zero-phonon line by as much. In our tests in GaN, this method's emission peaks were 0.15 to 0.9 eV too low.", "O₂ is taken as no richer than at 1000 K and 1 bar, and all else is at 0 K. With the Fermi level less than 1.95 eV above the valence-band top its energy is below zero, so it would form until it had pushed the Fermi level back.", "The level (0/−1) lies inside r²SCAN's own conduction band, and would leave the gap if it moved with that edge to HSE06's. By this method, the last electron at a charge of −1 is bound hardly more deeply, if at all, than one that traps itself in the perfect crystal, which gains 0.72 eV with its self-interaction avoided. So it may belong or pass to the host, and that charge may not be stable. Each charge's spin was chosen at a k-point that splits degenerate levels, and in PBEsol unless another came close there, so a higher one may be the true one. Only the nearest neighbours are listed, so longer bonds may be left out. In such a compound of Mo, HSE06's gap may be too wide as well as too narrow, and the levels' depths err with it. The edges' error also passes into the formation energies of charged states, and of those with a shallow or localised carrier."]}, "run_times": {"this_property": ["Our DFT code, r²SCAN single point (48 atoms, 12 k-points): 31 s on 4 vCPUs (AMD EPYC).", "Our DFT code, HSE06 single point with band energies (48 atoms, 8 k-points, bands at 1 k-point): 2.8 min on 32 vCPUs (AMD EPYC).", "Our DFT code, r²SCAN single point with band energies (48 atoms, 24 k-points, bands at 4 k-points): 17 s on 16 vCPUs (AMD EPYC).", "Our DFT code, r²SCAN DFPT Γ-point phonons, permittivity and Born charges with their ground state (48 atoms, 12 k-points): 29 min on 16 vCPUs (AMD EPYC).", "pydefect, finite-size charge corrections, 27 runs: 2 to 4 s each on 4 vCPUs, summing to 72 s.", "Our DFT code, r²SCAN single point, 6 runs (96 atoms, 1 k-point): from 12 s to 2.1 min (spin-polarised, charged cell) on 16 vCPUs (Intel Xeon), summing to 5.5 min.", "Its runs, timed or not, include those on the perfect crystal, and any on an element, but not those behind its hull of competing phases."]}}